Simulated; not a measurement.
{"formula": "Hf4Ru3Cu", "space_group": "Pmmm", "property": "Bader charges", "method": {"name": "r²SCAN, with Bader's analysis of the density", "program": "our DFT code", "known_error": "In our tests on over 100 crystals, our DFT code's and VASP's mean charges of an element differed by 0.01 e in the median, and by about 0.3 e at most, in perchlorates, where our DFT code's match a calculation with all the electrons."}, "notes": ["Sites are numbered by element in the order of the structure's list, and are given only where an element's atoms differ by 0.05 e or more.", "A Bader charge is not an oxidation state: in a salt it's usually smaller, and in an alloy it also counts how the atoms share the space.", "Our own script averages the atoms' charges, and gives any maximum of the density on a bond between two like atoms of a non-metal or metalloid to those atoms.", "Electrons between the atoms, as in an electride, count as an atom's unless the density has a maximum there.", "The values leave out spin–orbit coupling."], "structure": {"cell": {"a": 3.21, "b": 4.573, "c": 9.183}, "sites": [["Hf", "1a", 0, 0, 0], ["Hf", "1c", 0, 0, 0.5], ["Hf", "2r", 0, 0.5, 0.2497], ["Ru", "1f", 0.5, 0.5, 0], ["Ru", "2s", 0.5, 0, 0.2494], ["Cu", "1h", 0.5, 0.5, 0.5]], "relaxed_in": "r²SCAN", "starting_structure": "a calculated one from the Alexandria database"}, "values": {"mean_charges_e": {"Hf": 1.52, "Ru": -1.68, "Cu": -1.03}, "charges_of_unlike_sites_e": {"Hf1": 1.57, "Hf2": 1.48, "Hf3": 1.51, "Ru1": -1.59, "Ru2": -1.73}, "mean_basin_volumes_Å3": {"Hf": 13.4, "Ru": 21.5, "Cu": 16.9}}, "ground_state": {"method": "r²SCAN", "program": "our DFT code", "energy_above_hull_meV_per_atom": 38, "magnetic_order": "none"}, "run_times": {"this_property": ["Our DFT code, r²SCAN single point with Bader charges (8 atoms, 640 k-points): 46 s on 4 vCPUs (AMD EPYC)."]}}